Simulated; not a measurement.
{"formula": "Ni3Al2Si", "space_group": "Cmmm", "property": "electric field gradients and quadrupole couplings", "method": {"name": "r²SCAN", "program": "our DFT code", "known_error": "In our tests on 74 crystals, 83 quadrupole couplings of various elements lay typically 10% from the measured ones, and within 25% four times in five, though small ones can be far off."}, "notes": ["The gradients are for atoms at rest. Vzz is the tensor's principal value of largest size. A coupling is the size of eQVzz/h, for the isotope's tabulated quadrupole moment Q (Stone, IAEA, INDC(NDS)-0833, 2021). A site's number counts its element's sites in the structure's order."], "caution": "Some of these results are doubtful; see the notes after them.", "structure": {"cell": {"a": 3.251, "b": 11.576, "c": 3.66}, "sites": [["Ni", "2a", 0, 0, 0], ["Ni", "4j", 0, 0.1605, 0.5], ["Al", "4i", 0, 0.3379, 0], ["Si", "2c", 0.5, 0, 0.5]], "relaxed_in": "r²SCAN", "starting_structure": "a calculated one from the Alexandria database"}, "values": {"sites": {"Ni1": {"Vzz_1e21_V_per_m2": -2.8, "asymmetry": 0.83, "isotope": "61Ni", "quadrupole_coupling_size_MHz": 11.0, "highest_NQR_line_MHz": 6.09}, "Ni2": {"Vzz_1e21_V_per_m2": 1.68, "asymmetry": 0.67, "isotope": "61Ni", "quadrupole_coupling_size_MHz": 6.59, "highest_NQR_line_MHz": 3.53}, "Al": {"Vzz_1e21_V_per_m2": 1.0, "asymmetry": 0.18, "Vzz_axis": "along b", "isotope": "27Al", "quadrupole_coupling_size_MHz": 3.56, "highest_NQR_line_MHz": 1.06}, "Si": {"Vzz_1e21_V_per_m2": -0.77, "asymmetry": 0.33}}}, "ground_state": {"method": "r²SCAN", "program": "our DFT code", "energy_above_hull_meV_per_atom": 89, "magnetic_order": "none"}, "notes_on_the_results": {"notes": ["By Löwdin's projections, Al's p orbital along the axis of Vzz holds 0.79 electrons, and the two across it 0.86 each on average. These counts move charge from anions to cations, so they compare only between sites with like neighbours, and to about 0.03 electron. In our tests an imbalance of under 0.2 electron followed the gradient poorly.", "The gradient at Ni1 and Ni2 is less sure than the known error says. In our repeats of gradients over 0.3 × 10²¹ V/m² that passed our other checks, our DFT code's and VASP's sizes differed by over a quarter at 17 of 48 sites of Ni and 12 of 44 of Ir, against 4% of all others.", "At Ni1, Ni2 and Si, a coarser mesh of k-points may change the gradient by up to a quarter, or by 0.04 × 10²¹ V/m² where it is small.", "Where the asymmetry is near 1, Vzz's sign and axis say little."]}, "run_times": {"this_property": ["Our DFT code, r²SCAN single point with electric field gradients (6 atoms, 5,390 k-points): 14 s on 16 vCPUs (AMD EPYC).", "Our DFT code, r²SCAN single point with electric field gradients (6 atoms, 2,646 k-points): 50 s on 4 vCPUs (Intel Xeon).", "Our DFT code, r²SCAN single point (6 atoms, 1,350 k-points): 42 s on 4 vCPUs (Intel Xeon).", "Together these used 9.9 vCPU-minutes."]}}